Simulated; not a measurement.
{"formula": "Na2MnNpTe4", "space_group": "P2/m", "property": "Bader charges", "method": {"name": "r²SCAN+rVV10, with Bader's analysis of the density", "program": "our DFT code", "known_error": "In our tests on over 100 crystals, our DFT code's and VASP's mean charges of an element differed by 0.01 e in the median, and by about 0.3 e at most, in perchlorates, where our DFT code's match a calculation with all the electrons."}, "notes": ["Sites are numbered by element in the order of the structure's list, and are given only where an element's atoms differ by 0.05 e or more.", "A Bader charge is not an oxidation state: in a salt it's usually smaller, and in an alloy it also counts how the atoms share the space.", "Our own script averages the atoms' charges, and gives any maximum of the density on a bond between two like atoms of a non-metal or metalloid to those atoms.", "Electrons between the atoms, as in an electride, count as an atom's unless the density has a maximum there.", "The values leave out spin–orbit coupling.", "The remaining notes are on the crystal's structure and ground state.", "A partly filled 5f shell has several states in r²SCAN, and a calculation can end in one that is up to 0.1 eV per atom above the lowest, with another gap and another ranking of the magnetic orders. In our tests, r²SCAN's volumes for metals with moments on uranium, plutonium or americium ran from 6% too small to 15% too large.", "The ground state's moments on neptunium are the spins alone, without the orbital moments that spin–orbit coupling brings. The real moments on neptunium, and their order, may be quite different, and in many such metals they vanish.", "DFT can miss strong correlation in the 5f bands of neptunium, so the real states at the Fermi level may be quite different.", "r²SCAN+rVV10 can give a metal moments that are too large, or that the real one lacks, and can choose the wrong order."], "caution": "The crystal's structure or ground state is in some doubt; see the notes after the results.", "values": {"mean_charges_e": {"Na": 0.85, "Mn": 1.04, "Np": 1.67, "Te": -1.1}, "charges_of_unlike_sites_e": {"Te1": -1.05, "Te2": -1.15}, "mean_basin_volumes_Å3": {"Na": 10.2, "Mn": 14.5, "Np": 22.7, "Te": 45.6}}, "structure": {"cell": {"a": 7.586, "b": 4.271, "c": 7.822, "beta": 108.93}, "sites": [["Na", "1a", 0, 0, 0], ["Na", "1e", 0.5, 0.5, 0], ["Mn", "1f", 0, 0.5, 0.5], ["Np", "1g", 0.5, 0, 0.5], ["Te", "2m", 0.2166, 0, 0.7119], ["Te", "2n", 0.2486, 0.5, 0.2592]], "relaxed_in": "r²SCAN+rVV10", "starting_structure": "a calculated one from the Alexandria database"}, "ground_state": {"method": "r²SCAN+rVV10", "program": "our DFT code", "energy_above_hull_meV_per_atom": 47, "magnetic_order": "ferromagnetic"}, "notes_on_the_results": {"notes": ["The remaining notes are on the crystal's structure and ground state.", "The gap depends on the magnetic order: on the k-points of the final runs in r²SCAN+rVV10, an order with opposed spins at +9.8 meV per Mn or Np atom has a gap of about 0.3 eV, where the given order has none."]}, "run_times": {"this_property": ["Our DFT code, r²SCAN+rVV10 single point with Bader charges (8 atoms, 448 k-points, spin-polarised): 2.8 min on 16 vCPUs (Intel Xeon)."]}}